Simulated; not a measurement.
{"material": "Sc₂Pt on AlAs(110)", "family": "metallic compounds on III–V and II–VI semiconductors", "design": {"semiconductor": "AlAs", "face": "(110)", "contact": "Sc2Pt"}, "name": "Sc₂Pt on AlAs(110)", "semiconductor": "AlAs", "semiconductor_face": "(110)", "contact": "Sc2Pt", "contact_structure": "relaxed from COD 2106085", "contact_space_group": "Pnma", "spin": "none, so any magnetic order is left out", "terminating_element": null, "segregated_element": null, "method": "Periodic cells of alternating semiconductor and contact, each with two interfaces and its own orientation of the contact, which takes the strain. The learned potential PET-MAD chose each cell's endings and arrangement. Our DFT code then relaxed all but the semiconductor's middle in r²SCAN (PAW, 480 eV). A barrier joins r²SCAN's Fermi level to the bulk's HSE06 band edges through the electrostatic potential in that middle, with spin–orbit coupling in the valence edge. It and the interface energy are means of the cell's two interfaces. The interface energy is against the bulk semiconductor and the strained contact, whose strain energy is the learned potential's, at the chemical potentials given, which are in the middle of any range that is left free, and against the pure element for any added atoms. That with no reservoir has each cell at the potentials that favour it least, of those that the two crystals allow. A relaxation has settled once its forces are under 0.12 eV/Å and the next step promises under 0.03 eV, or once they are under 0.35 eV/Å and two steps have gained under 0.03 eV.", "check_against_measurements": {"summary": "This method failed its comparison with measurements on such contacts. Against 47 published barriers of cleanly laid contacts on III–V crystals, nearly all pure metals and two on an antimony-covered face, it was 0.30 eV off (root mean square), and 0.19 eV too low on average. The difference between two contacts on one crystal was 0.22 eV off, which is worse than the 0.17 eV of predicting none, though the difference between two semiconductors under one metal did beat that. These compounds, the ordered alloys and interface energies are unchecked. So these values are this method's, and aren't known to be a real contact's.", "properties": {}}, "notes": ["arsenic's chemical potential is against its layers as r²SCAN relaxed them, which lie much further apart than in grey arsenic", "every interface is clean and at 0 K; the search lets the outer 3 to 4 Å of each crystal mix, which for a reactive metal can take up most or all of the contact, as that may be only 11 Å thick", "the search is short and can miss the lowest arrangement, and the barriers have no image lowering or band bending", "the k-mesh is shifted to leave out the zone's centre, so states at a band's very edge aren't sampled; a negative barrier means that the Fermi level lies in the band, and its size is rough", "VASP supplied the band edges' small steps from the k-mesh to the true extrema, and the spin–orbit shift"], "caution": "Some of these results are doubtful; see the notes after them.", "electron_barrier_eV": 0.51, "hole_barrier_eV": 1.49, "hse06_band_gap_eV": 1.99, "interface_energy_J_per_m2": -0.11, "interface_energy_with_no_reservoir_J_per_m2": 0.16, "values_are": "means over the cells", "cells_without_a_result": 0, "barrier_standard_error_eV": 0.17, "barrier_standard_error_is": "from the difference between a cell's two interfaces", "chemical_potentials_against_the_elements_eV": {"Al": -0.63, "As": -0.63, "Sc": -0.81, "Pt": -1.61}, "cells": [{"contact_face": "(011)", "contact_strains_percent": [5.2, 4.9], "area_angstrom2": 68.4, "formula": "Al36As41Pt14Sc28", "electron_barrier_eV": 0.63, "hole_barrier_eV": 1.36, "interface_energy_J_per_m2": -0.37, "rough_electron_barriers_at_the_semiconductors_upper_and_lower_faces_from_the_field_in_its_middle_eV": [0.87, 0.4], "k_mesh": [4, 4, 1], "largest_force_eV_per_angstrom": 0.071, "relaxation_settled": true, "thickest_mixed_layer_angstrom": 2.5, "contact_atoms": 42, "contact_atoms_over_3.6_angstrom_from_the_semiconductors": 16, "structure_from_the_learned_potential": {"lattice_angstrom": [[4.014, 5.676, 0.0], [-8.028, 5.676, 0.0], [-0.259, 3.335, 38.093]], "species": ["Sc", "Sc", "Pt", "Sc", "Sc", "Pt", "Pt", "Al", "As", "Pt", "Al", "Sc", "Sc", "Sc", "Al", "As", "Sc", "As", "As", "As", "As", "As", "Al", "Al", "Al", "Al", "Al", "Al", "As", "As", "As", "Al", "As", "Al", "As", "Al", "As", "Al", "As", "Al", "As", "Al", "As", "Al", "As", "Al", "As", "Al", "As", "Al", "As", "Al", "As", "Al", "As", "Al", "As", "Al", "As", "Al", "As", "Al", "As", "Al", "As", "Al", "As", "Al", "As", "Al", "As", "Al", "As", "As", "As", "As", "Al", "Al", "Al", "Al", "Al", "Al", "As", "As", "As", "Sc", "As", "As", "Sc", "Sc", "Sc", "As", "As", "Pt", "Pt", "Sc", "Sc", "Sc", "Sc", "Pt", "Pt", "Pt", "Pt", "Sc", "Sc", "Sc", "Sc", "Sc", "Sc", "Sc", "Sc", "Pt", "Pt", "Pt", "Pt", "Sc", "Sc", "Sc", "Sc"], "cartesian_positions_angstrom": [[1.114, 7.851, -16.734], [-4.469, 7.483, -15.875], [2.777, 4.364, -15.672], [0.275, 3.152, -15.198], [-4.312, 4.463, -14.809], [0.522, 5.875, -15.08], [-1.822, 7.642, -14.755], [-3.089, 9.773, -14.51], [-2.202, 2.717, -14.243], [-6.35, 6.598, -14.196], [-1.578, 5.292, -13.728], [2.889, 6.019, -13.489], [-3.434, 7.268, -12.595], [0.061, 7.606, -12.375], [1.679, 2.626, -12.417], [0.433, 4.817, -12.348], [-5.982, 5.21, -12.018], [-3.456, 4.562, -11.994], [-4.262, 9.7, -11.88], [1.967, 7.219, -10.206], [-1.877, 7.268, -10.182], [-6.116, 7.059, -10.075], [0.063, 5.673, -9.98], [3.784, 5.626, -9.927], [-3.84, 5.782, -9.88], [-1.999, 2.782, -8.079], [-1.972, 8.523, -8.049], [-6.041, 8.485, -8.013], [-0.011, 4.218, -8.038], [-3.97, 4.256, -8.001], [-4.032, 9.875, -7.989], [-4.014, 5.676, -6.021], [-2.007, 7.095, -6.021], [-8.028, 5.676, -6.021], [-6.021, 7.095, -6.021], [0.0, 5.676, -6.021], [-2.007, 1.419, -6.021], [-2.007, 8.514, -4.014], [-4.014, 4.257, -4.014], [-6.021, 8.514, -4.014], [-4.014, 9.934, -4.014], [-2.007, 2.838, -4.014], [0.0, 4.257, -4.014], [-4.014, 5.676, -2.007], [-2.007, 7.095, -2.007], [0.0, 0.0, -2.007], [-6.021, 7.095, -2.007], [0.0, 5.676, -2.007], [-2.007, 1.419, -2.007], [-2.007, 8.514, 0.0], [-4.014, 4.257, 0.0], [-6.021, 8.514, 0.0], [-4.014, 9.934, 0.0], [-2.007, 2.838, 0.0], [0.0, 4.257, 0.0], [-4.014, 5.676, 2.007], [-2.007, 7.095, 2.007], [-8.028, 5.676, 2.007], [-6.021, 7.095, 2.007], [0.0, 5.676, 2.007], [-2.007, 1.419, 2.007], [-2.007, 8.514, 4.014], [-4.014, 4.257, 4.014], [2.007, 2.838, 4.014], [-4.014, 9.934, 4.014], [-2.007, 2.838, 4.014], [0.0, 4.257, 4.014], [-4.014, 5.676, 6.021], [-2.007, 7.095, 6.021], [-8.028, 5.676, 6.021], [-6.021, 7.095, 6.021], [0.0, 5.676, 6.021], [-2.007, 1.419, 6.021], [-0.004, 4.205, 8.008], [-4.035, 4.254, 8.039], [-4.0, 9.963, 8.05], [-2.014, 8.528, 8.005], [-6.008, 8.517, 8.025], [-2.032, 2.81, 8.045], [-7.994, 5.813, 10.007], [-4.058, 5.751, 9.978], [0.04, 5.68, 9.946], [-1.97, 7.085, 9.966], [1.986, 7.176, 10.122], [-5.976, 7.337, 10.202], [2.661, 4.086, 11.935], [-4.028, 4.684, 12.253], [-0.012, 4.51, 12.244], [-2.0, 6.416, 12.454], [-6.439, 5.84, 12.544], [-2.166, 2.781, 12.547], [-3.157, 8.774, 12.949], [3.185, 6.363, 13.685], [0.514, 6.503, 13.843], [-4.979, 7.492, 14.135], [-0.939, 8.841, 14.395], [0.599, 2.986, 14.529], [-4.439, 9.777, 15.27], [-1.135, 5.76, 15.618], [-2.59, 3.522, 15.63], [-6.849, 6.206, 15.663], [-2.706, 7.937, 16.461], [1.118, 4.68, 16.706], [-1.352, 1.251, 16.541], [-4.291, 5.654, 16.385], [-0.27, 8.165, 17.615], [-6.282, 7.953, 17.708], [-1.318, 4.25, 18.224], [-3.136, 10.351, 18.052], [1.854, 5.27, 19.209], [-3.12, 7.164, 18.921], [-0.596, 1.793, 19.2], [-4.638, 4.814, 19.102], [-4.628, 8.749, 20.49], [-0.702, 6.109, 20.193], [-3.058, 2.54, 20.36], [-6.232, 6.582, 20.603], [-1.959, 9.074, 21.266], [0.183, 3.662, 21.308]]}, "structure_relaxed_in_r2scan": {"lattice_angstrom": [[4.014, 5.676, 0.0], [-8.028, 5.676, 0.0], [-0.231, 3.26, 38.062]], "species": ["Sc", "Sc", "Pt", "Sc", "Sc", "Pt", "Pt", "Al", "As", "Pt", "Al", "Sc", "Sc", "Sc", "Al", "As", "Sc", "As", "As", "As", "As", "As", "Al", "Al", "Al", "Al", "Al", "Al", "As", "As", "As", "Al", "As", "Al", "As", "Al", "As", "Al", "As", "Al", "As", "Al", "As", "Al", "As", "Al", "As", "Al", "As", "Al", "As", "Al", "As", "Al", "As", "Al", "As", "Al", "As", "Al", "As", "Al", "As", "Al", "As", "Al", "As", "Al", "As", "Al", "As", "Al", "As", "As", "As", "As", "Al", "Al", "Al", "Al", "Al", "Al", "As", "As", "As", "Sc", "As", "As", "Sc", "Sc", "Sc", "As", "As", "Pt", "Pt", "Sc", "Sc", "Sc", "Sc", "Pt", "Pt", "Pt", "Pt", "Sc", "Sc", "Sc", "Sc", "Sc", "Sc", "Sc", "Sc", "Pt", "Pt", "Pt", "Pt", "Sc", "Sc", "Sc", "Sc"], "cartesian_positions_angstrom": [[1.064, 7.877, -16.697], [-4.461, 7.48, -15.889], [2.793, 4.35, -15.718], [0.289, 3.132, -15.27], [-4.329, 4.478, -14.771], [0.516, 5.833, -15.118], [-1.854, 7.615, -14.736], [-3.114, 9.746, -14.485], [-2.152, 2.788, -14.224], [-6.349, 6.578, -14.186], [-1.561, 5.306, -13.715], [2.891, 6.018, -13.554], [-3.469, 7.258, -12.598], [0.062, 7.616, -12.464], [1.653, 2.612, -12.441], [0.449, 4.835, -12.331], [-6.011, 5.176, -12.007], [-3.46, 4.58, -11.993], [-4.303, 9.698, -11.851], [1.988, 7.235, -10.195], [-1.878, 7.264, -10.161], [-6.102, 7.046, -10.082], [0.081, 5.696, -9.984], [3.783, 5.625, -9.932], [-3.83, 5.77, -9.879], [-1.994, 2.792, -8.084], [-1.972, 8.525, -8.06], [-6.044, 8.484, -8.027], [-0.004, 4.232, -8.031], [-3.973, 4.259, -7.987], [-4.032, 9.877, -7.978], [-4.014, 5.676, -6.021], [-2.007, 7.095, -6.021], [-8.028, 5.676, -6.021], [-6.021, 7.095, -6.021], [0.0, 5.676, -6.021], [-2.007, 1.419, -6.021], [-2.007, 8.514, -4.014], [-4.014, 4.257, -4.014], [-6.021, 8.514, -4.014], [-4.014, 9.934, -4.014], [-2.007, 2.838, -4.014], [0.0, 4.257, -4.014], [-4.014, 5.676, -2.007], [-2.007, 7.095, -2.007], [0.0, 0.0, -2.007], [-6.021, 7.095, -2.007], [0.0, 5.676, -2.007], [-2.007, 1.419, -2.007], [-2.007, 8.514, 0.0], [-4.014, 4.257, 0.0], [-6.021, 8.514, 0.0], [-4.014, 9.934, 0.0], [-2.007, 2.838, 0.0], [0.0, 4.257, 0.0], [-4.014, 5.676, 2.007], [-2.007, 7.095, 2.007], [-8.028, 5.676, 2.007], [-6.021, 7.095, 2.007], [0.0, 5.676, 2.007], [-2.007, 1.419, 2.007], [-2.007, 8.514, 4.014], [-4.014, 4.257, 4.014], [2.007, 2.838, 4.014], [-4.014, 9.934, 4.014], [-2.007, 2.838, 4.014], [0.0, 4.257, 4.014], [-4.014, 5.676, 6.021], [-2.007, 7.095, 6.021], [-8.028, 5.676, 6.021], [-6.021, 7.095, 6.021], [0.0, 5.676, 6.021], [-2.007, 1.419, 6.021], [-0.007, 4.217, 8.016], [-4.026, 4.272, 8.039], [-4.003, 9.975, 8.031], [-2.01, 8.546, 8.006], [-6.008, 8.528, 8.032], [-2.033, 2.813, 8.064], [-7.972, 5.814, 10.011], [-4.056, 5.769, 9.996], [0.024, 5.682, 9.984], [-1.971, 7.109, 9.962], [1.982, 7.168, 10.129], [-5.968, 7.358, 10.191], [2.658, 4.179, 11.912], [-4.027, 4.712, 12.258], [-0.038, 4.511, 12.282], [-2.003, 6.463, 12.466], [-6.444, 5.868, 12.52], [-2.172, 2.81, 12.557], [-3.172, 8.838, 12.837], [3.171, 6.364, 13.696], [0.466, 6.595, 13.849], [-4.881, 7.443, 14.105], [-0.977, 8.889, 14.395], [0.662, 2.934, 14.506], [-4.436, 9.75, 15.28], [-1.16, 5.78, 15.593], [-2.588, 3.524, 15.636], [-6.808, 6.176, 15.679], [-2.71, 7.963, 16.476], [1.084, 4.666, 16.681], [-1.371, 1.222, 16.534], [-4.269, 5.682, 16.402], [-0.282, 8.111, 17.588], [-6.317, 7.928, 17.69], [-1.284, 4.202, 18.191], [-3.109, 10.342, 18.073], [1.846, 5.254, 19.184], [-3.145, 7.143, 18.906], [-0.588, 1.734, 19.19], [-4.581, 4.778, 19.097], [-4.653, 8.718, 20.475], [-0.729, 6.063, 20.143], [-3.079, 2.521, 20.307], [-6.224, 6.53, 20.586], [-1.962, 9.011, 21.24], [0.192, 3.582, 21.27]]}}, {"contact_face": "(001)", "contact_strains_percent": [3.1, -0.8], "area_angstrom2": 91.1, "formula": "Al50As52Pt21Sc41", "electron_barrier_eV": 0.38, "hole_barrier_eV": 1.61, "interface_energy_J_per_m2": 0.14, "rough_electron_barriers_at_the_semiconductors_upper_and_lower_faces_from_the_field_in_its_middle_eV": [0.14, 0.62], "k_mesh": [4, 2, 1], "largest_force_eV_per_angstrom": 0.085, "relaxation_settled": true, "thickest_mixed_layer_angstrom": 3.9, "contact_atoms": 62, "contact_atoms_over_3.6_angstrom_from_the_semiconductors": 27, "structure_from_the_learned_potential": {"lattice_angstrom": [[8.028, 0.0, 0.0], [0.0, 11.353, 0.0], [0.204, -0.708, 38.841]], "species": ["Sc", "Pt", "Sc", "Pt", "Pt", "Sc", "Sc", "Sc", "Sc", "Pt", "As", "As", "Sc", "Pt", "Sc", "Pt", "Sc", "Sc", "Al", "Al", "As", "Sc", "Al", "As", "Al", "As", "As", "Al", "As", "Al", "As", "Al", "Al", "Al", "Al", "As", "As", "As", "Al", "As", "Al", "As", "Al", "As", "Al", "As", "Al", "As", "Al", "As", "Al", "As", "Al", "As", "Al", "As", "Al", "As", "Al", "As", "Al", "As", "Al", "As", "Al", "As", "Al", "As", "Al", "As", "Al", "As", "Al", "As", "Al", "As", "Al", "As", "Al", "As", "Al", "As", "Al", "As", "Al", "As", "Al", "As", "Al", "As", "Al", "As", "Al", "As", "As", "As", "As", "Al", "Al", "Al", "Al", "As", "Al", "Al", "As", "Al", "Al", "As", "As", "As", "Sc", "As", "As", "Al", "As", "As", "Al", "Sc", "Sc", "Sc", "As", "Pt", "Sc", "Pt", "Al", "Sc", "Pt", "Al", "Sc", "Sc", "Sc", "Pt", "Pt", "Pt", "Sc", "Sc", "Sc", "Sc", "Sc", "Sc", "Pt", "Pt", "Pt", "Sc", "Sc", "Sc", "Sc", "Sc", "Sc", "Pt", "Pt", "Pt", "Sc", "Sc", "Sc", "Sc", "Sc", "Sc", "Pt", "Pt", "Pt", "Sc", "Sc", "Sc"], "cartesian_positions_angstrom": [[3.148, 1.084, -15.407], [6.417, 3.466, -15.297], [0.595, 4.965, -15.287], [0.968, 10.939, -15.195], [3.666, 6.879, -15.102], [5.712, 8.81, -14.998], [3.812, 4.128, -14.542], [6.496, 0.587, -14.515], [0.728, 8.272, -14.34], [0.705, 2.381, -14.024], [3.278, 8.896, -13.487], [4.369, 1.366, -13.13], [6.093, 6.427, -12.765], [7.406, 10.008, -12.778], [1.906, 11.381, -12.609], [0.282, 5.003, -12.635], [2.514, 6.415, -12.474], [6.496, 2.984, -12.361], [4.998, 10.278, -12.252], [1.919, 3.184, -12.032], [4.256, 4.489, -11.859], [0.019, 8.577, -10.689], [7.748, 11.469, -10.542], [1.948, 1.447, -10.162], [0.07, 5.463, -10.23], [6.04, 7.082, -10.012], [5.974, 1.675, -10.038], [4.096, 11.435, -10.109], [2.072, 7.098, -9.894], [4.078, 5.68, -9.767], [8.014, 10.016, -8.238], [1.965, 2.78, -8.055], [6.006, 8.56, -7.999], [6.086, 2.845, -7.972], [2.031, 8.591, -7.954], [0.03, 4.272, -8.056], [4.021, 10.005, -8.06], [4.01, 4.155, -7.92], [0.0, 0.0, -6.021], [6.021, 7.095, -6.021], [0.0, 5.676, -6.021], [6.021, 1.419, -6.021], [4.014, 0.0, -6.021], [2.007, 7.095, -6.021], [4.014, 5.676, -6.021], [2.007, 1.419, -6.021], [2.007, 2.838, -4.014], [0.0, 9.934, -4.014], [2.007, 8.514, -4.014], [0.0, 4.257, -4.014], [6.021, 2.838, -4.014], [4.014, 9.934, -4.014], [6.021, 8.514, -4.014], [4.014, 4.257, -4.014], [4.014, 5.676, -2.007], [2.007, 1.419, -2.007], [4.014, 0.0, -2.007], [2.007, 7.095, -2.007], [8.028, 5.676, -2.007], [6.021, 1.419, -2.007], [8.028, 0.0, -2.007], [6.021, 7.095, -2.007], [6.021, 8.514, 0.0], [4.014, 4.257, 0.0], [6.021, 2.838, 0.0], [4.014, 9.934, 0.0], [2.007, 8.514, 0.0], [0.0, 4.257, 0.0], [2.007, 2.838, 0.0], [0.0, 9.934, 0.0], [0.0, 0.0, 2.007], [6.021, 7.095, 2.007], [0.0, 5.676, 2.007], [6.021, 1.419, 2.007], [4.014, 0.0, 2.007], [2.007, 7.095, 2.007], [4.014, 5.676, 2.007], [2.007, 1.419, 2.007], [2.007, 2.838, 4.014], [0.0, 9.934, 4.014], [2.007, 8.514, 4.014], [0.0, 4.257, 4.014], [6.021, 2.838, 4.014], [4.014, 9.934, 4.014], [6.021, 8.514, 4.014], [4.014, 4.257, 4.014], [4.014, 5.676, 6.021], [2.007, 1.419, 6.021], [4.014, 0.0, 6.021], [2.007, 7.095, 6.021], [0.0, 5.676, 6.021], [6.021, 1.419, 6.021], [0.0, 0.0, 6.021], [6.021, 7.095, 6.021], [3.966, 4.186, 7.948], [0.042, 9.923, 8.022], [0.007, 4.263, 8.022], [6.078, 8.529, 7.973], [6.011, 2.874, 7.979], [1.949, 2.805, 8.039], [2.018, 8.46, 8.056], [4.012, 9.951, 8.193], [7.81, 11.414, 9.922], [4.064, 5.491, 9.96], [6.076, 6.982, 9.894], [0.091, 5.602, 10.06], [3.957, 0.351, 10.046], [6.0, 1.657, 10.051], [2.092, 7.082, 10.145], [1.78, 1.546, 10.21], [4.172, 8.675, 10.85], [7.54, 9.961, 11.879], [4.012, 4.12, 11.966], [6.928, 7.629, 12.218], [7.915, 4.55, 12.287], [4.109, 10.907, 12.398], [1.912, 3.01, 12.444], [1.56, 11.451, 12.684], [5.553, 1.996, 12.699], [2.282, 6.107, 12.849], [4.563, 7.392, 13.084], [6.102, 10.617, 14.008], [5.643, 5.071, 13.936], [7.97, 6.598, 14.191], [0.246, 9.275, 14.301], [3.271, 9.209, 14.39], [1.962, 1.962, 14.654], [7.662, 1.12, 14.792], [0.484, 4.079, 15.239], [5.959, 7.914, 15.48], [4.185, 0.735, 15.474], [6.051, 2.89, 15.447], [3.683, 6.546, 15.544], [1.635, 10.656, 15.887], [3.573, 3.795, 16.113], [1.17, 7.295, 16.393], [6.683, 10.663, 16.648], [6.514, 5.39, 17.305], [1.27, 1.601, 17.384], [3.782, 9.305, 17.522], [1.202, 4.574, 17.983], [3.874, 0.667, 18.165], [6.578, 8.325, 18.142], [6.013, 2.261, 18.076], [0.802, 9.811, 18.411], [3.443, 6.13, 18.216], [0.405, 6.752, 19.539], [3.111, 3.061, 19.434], [5.769, 10.633, 19.615], [5.32, 4.592, 19.601], [7.914, 0.806, 19.558], [2.618, 8.306, 19.745], [7.973, 3.636, 20.19], [2.673, 11.2, 20.392], [5.302, 7.489, 20.387], [5.302, 1.899, 21.418], [7.966, 9.263, 21.535], [2.714, 5.499, 21.462], [7.996, 6.578, 22.192], [2.637, 2.661, 22.046], [5.288, 10.243, 22.14], [5.86, 5.049, 22.313], [0.426, 1.166, 22.154], [3.08, 8.646, 22.409]]}, "structure_relaxed_in_r2scan": {"lattice_angstrom": [[8.028, 0.0, 0.0], [0.0, 11.353, 0.0], [0.247, -0.721, 38.834]], "species": ["Sc", "Pt", "Sc", "Pt", "Pt", "Sc", "Sc", "Sc", "Sc", "Pt", "As", "As", "Sc", "Pt", "Sc", "Pt", "Sc", "Sc", "Al", "Al", "As", "Sc", "Al", "As", "Al", "As", "As", "Al", "As", "Al", "As", "Al", "Al", "Al", "Al", "As", "As", "As", "Al", "As", "Al", "As", "Al", "As", "Al", "As", "Al", "As", "Al", "As", "Al", "As", "Al", "As", "Al", "As", "Al", "As", "Al", "As", "Al", "As", "Al", "As", "Al", "As", "Al", "As", "Al", "As", "Al", "As", "Al", "As", "Al", "As", "Al", "As", "Al", "As", "Al", "As", "Al", "As", "Al", "As", "Al", "As", "Al", "As", "Al", "As", "Al", "As", "As", "As", "As", "Al", "Al", "Al", "Al", "As", "Al", "Al", "As", "Al", "Al", "As", "As", "As", "Sc", "As", "As", "Al", "As", "As", "Al", "Sc", "Sc", "Sc", "As", "Pt", "Sc", "Pt", "Al", "Sc", "Pt", "Al", "Sc", "Sc", "Sc", "Pt", "Pt", "Pt", "Sc", "Sc", "Sc", "Sc", "Sc", "Sc", "Pt", "Pt", "Pt", "Sc", "Sc", "Sc", "Sc", "Sc", "Sc", "Pt", "Pt", "Pt", "Sc", "Sc", "Sc", "Sc", "Sc", "Sc", "Pt", "Pt", "Pt", "Sc", "Sc", "Sc"], "cartesian_positions_angstrom": [[3.102, 1.126, -15.397], [6.36, 3.52, -15.197], [0.547, 4.989, -15.286], [0.933, 10.958, -15.139], [3.624, 6.922, -15.076], [5.707, 8.815, -15.027], [3.693, 4.197, -14.575], [6.439, 0.61, -14.571], [0.726, 8.294, -14.312], [0.7, 2.356, -13.974], [3.278, 8.952, -13.473], [4.369, 1.378, -13.114], [6.081, 6.261, -12.957], [7.457, 10.16, -12.687], [1.961, 11.396, -12.582], [0.329, 4.955, -12.606], [2.539, 6.417, -12.469], [6.503, 2.951, -12.345], [5.026, 10.318, -12.282], [1.955, 3.166, -12.005], [4.242, 4.448, -11.85], [-0.003, 8.47, -10.848], [7.782, 11.439, -10.47], [1.964, 1.439, -10.132], [0.056, 5.45, -10.241], [6.041, 7.046, -10.016], [5.998, 1.638, -10.013], [4.1, 11.43, -10.109], [2.051, 7.086, -9.877], [4.059, 5.682, -9.795], [8.024, 10.003, -8.218], [1.967, 2.798, -8.056], [6.025, 8.546, -8.032], [6.086, 2.861, -7.982], [2.03, 8.594, -7.974], [0.031, 4.284, -8.04], [4.033, 9.995, -8.052], [4.01, 4.175, -7.924], [0.0, 0.0, -6.021], [6.021, 7.095, -6.021], [0.0, 5.676, -6.021], [6.021, 1.419, -6.021], [4.014, 0.0, -6.021], [2.007, 7.095, -6.021], [4.014, 5.676, -6.021], [2.007, 1.419, -6.021], [2.007, 2.838, -4.014], [0.0, 9.934, -4.014], [2.007, 8.514, -4.014], [0.0, 4.257, -4.014], [6.021, 2.838, -4.014], [4.014, 9.934, -4.014], [6.021, 8.514, -4.014], [4.014, 4.257, -4.014], [4.014, 5.676, -2.007], [2.007, 1.419, -2.007], [4.014, 0.0, -2.007], [2.007, 7.095, -2.007], [8.028, 5.676, -2.007], [6.021, 1.419, -2.007], [8.028, 0.0, -2.007], [6.021, 7.095, -2.007], [6.021, 8.514, 0.0], [4.014, 4.257, 0.0], [6.021, 2.838, 0.0], [4.014, 9.934, 0.0], [2.007, 8.514, 0.0], [0.0, 4.257, 0.0], [2.007, 2.838, 0.0], [0.0, 9.934, 0.0], [0.0, 0.0, 2.007], [6.021, 7.095, 2.007], [0.0, 5.676, 2.007], [6.021, 1.419, 2.007], [4.014, 0.0, 2.007], [2.007, 7.095, 2.007], [4.014, 5.676, 2.007], [2.007, 1.419, 2.007], [2.007, 2.838, 4.014], [0.0, 9.934, 4.014], [2.007, 8.514, 4.014], [0.0, 4.257, 4.014], [6.021, 2.838, 4.014], [4.014, 9.934, 4.014], [6.021, 8.514, 4.014], [4.014, 4.257, 4.014], [4.014, 5.676, 6.021], [2.007, 1.419, 6.021], [4.014, 0.0, 6.021], [2.007, 7.095, 6.021], [0.0, 5.676, 6.021], [6.021, 1.419, 6.021], [0.0, 0.0, 6.021], [6.021, 7.095, 6.021], [3.968, 4.193, 7.937], [0.042, 9.915, 8.001], [0.011, 4.28, 8.019], [6.06, 8.542, 7.989], [6.02, 2.887, 7.992], [1.948, 2.809, 8.049], [2.03, 8.465, 8.074], [4.013, 9.974, 8.176], [7.814, 11.398, 9.916], [4.048, 5.499, 9.967], [6.065, 6.978, 9.868], [0.086, 5.612, 10.086], [3.957, 0.361, 10.094], [6.011, 1.642, 10.032], [2.096, 7.084, 10.136], [1.782, 1.538, 10.172], [4.156, 8.694, 10.9], [7.525, 9.92, 11.836], [3.994, 4.084, 11.926], [6.893, 7.625, 12.208], [7.894, 4.53, 12.27], [4.096, 10.92, 12.43], [1.878, 2.996, 12.418], [1.501, 11.43, 12.672], [5.644, 1.996, 12.734], [2.285, 6.082, 12.934], [4.56, 7.393, 13.075], [6.1, 10.67, 14.028], [5.593, 5.044, 13.949], [7.944, 6.602, 14.164], [0.229, 9.253, 14.28], [3.197, 9.177, 14.389], [1.973, 2.006, 14.626], [7.695, 1.129, 14.813], [0.446, 4.07, 15.238], [5.942, 7.889, 15.494], [4.149, 0.75, 15.457], [6.048, 2.894, 15.449], [3.66, 6.556, 15.524], [1.618, 10.662, 15.853], [3.549, 3.804, 16.13], [1.161, 7.276, 16.39], [6.688, 10.654, 16.63], [6.507, 5.376, 17.343], [1.29, 1.619, 17.398], [3.777, 9.302, 17.556], [1.228, 4.589, 17.96], [3.907, 0.672, 18.136], [6.558, 8.31, 18.127], [6.053, 2.243, 18.091], [0.794, 9.794, 18.418], [3.448, 6.152, 18.206], [0.43, 6.762, 19.534], [3.152, 3.094, 19.427], [5.806, 10.639, 19.604], [5.341, 4.586, 19.624], [7.96, 0.805, 19.586], [2.616, 8.297, 19.765], [8.012, 3.642, 20.156], [2.67, 11.254, 20.363], [5.301, 7.493, 20.38], [5.347, 1.904, 21.446], [7.993, 9.262, 21.558], [2.697, 5.549, 21.483], [7.973, 6.582, 22.228], [2.63, 2.633, 22.015], [5.306, 10.274, 22.124], [5.848, 5.069, 22.333], [0.429, 1.168, 22.192], [3.107, 8.678, 22.419]]}}], "notes_on_the_results": {"notes": ["in cell 1 the two interfaces together are rich in the semiconductor's anions, as the search could choose among a face's endings and add atoms; a real contact with fewer to draw on could have another barrier", "in all of its cells the two crystals have mixed, so the interface isn't abrupt: the barrier there is that of the mixed layer found, and not of the contact's own crystal and face, and the interface energy includes the heat of that reaction, as far as this thin cell and short search let it go", "the search could add or remove atoms at the chemical potentials given, as if from a reservoir, and the interface energy includes what that gained; had the two crystals been their only source, with pure elements left over, the same cells would give 0.16 J/m², or less if those elements reacted in turn"]}, "run_times": ["structure search with the learned potential PET-MAD, 2 runs (119 to 164 atoms): 383 to 554 s each on 16 vCPUs (Intel Xeon).", "r²SCAN relaxation in our DFT code, 2 runs (119 to 164 atoms): 115 to 144 s each on 16 vCPUs (AMD EPYC).", "r²SCAN single point in our DFT code (119 atoms): 508 s on 16 vCPUs (AMD EPYC).", "r²SCAN single point in our DFT code (164 atoms): 143 s on 16 vCPUs (AMD EPYC)."]}